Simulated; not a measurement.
{"formula": "C15H13Br2MnN3", "space_group": "P-1", "property": "magnetic ground state among collinear orders", "method": {"name": "r²SCAN+rVV10", "program": "dft", "known_error": "On insulators without a U in our tests, it told rightly whether a magnet has a net moment or is an antiferromagnet in 124 of 135, missed measured ordered moments by 0.4 μB on average, and gave an order to 9 of 22 that really have none. Its competing phases and elements may have used any of our builds. Put on one zero, their energies agreed within 0.13 meV per atom in nine of ten, but about one magnetic run in fifty ended in another state."}, "notes": ["The moments are spins alone, and a site's is that within a sphere whose radius is about 0.4 of its atom's shortest bond.", "Without a U, the gap in r²SCAN+rVV10 of a compound with moments on an open d shell can be several times too narrow."], "caution": "Some of these results are doubtful; see the notes after them.", "structure": {"cell": {"a": 8.802, "b": 9.824, "c": 9.744, "alpha": 103.35, "beta": 109.67, "gamma": 97.33}, "sites": [["N", "2i", 0.0209, 0.0049, 0.2181], ["N", "2i", 0.0211, 0.2905, 0.2805], ["N", "2i", 0.329, 0.2579, 0.4554], ["H", "2i", 0.0131, 0.0992, 0.7853], ["H", "2i", 0.0179, 0.6194, 0.6814], ["H", "2i", 0.0364, 0.406, 0.0605], ["H", "2i", 0.124, 0.0148, 0.1921], ["H", "2i", 0.2456, 0.1637, 0.0258], ["H", "2i", 0.2441, 0.6467, 0.905], ["H", "2i", 0.259, 0.7075, 0.3876], ["H", "2i", 0.2865, 0.4918, 0.0155], ["H", "2i", 0.267, 0.5931, 0.5923], ["H", "2i", 0.4782, 0.0796, 0.1862], ["H", "2i", 0.436, 0.5193, 0.8122], ["H", "2i", 0.48, 0.822, 0.1254], ["H", "2i", 0.4752, 0.1947, 0.6307], ["Mn", "2i", 0.0874, 0.1617, 0.4597], ["C", "2i", 0.1107, 0.9525, 0.8838], ["C", "2i", 0.1121, 0.8066, 0.8508], ["C", "2i", 0.1564, 0.3979, 0.1342], ["C", "2i", 0.1666, 0.3374, 0.2502], ["C", "2i", 0.2434, 0.0501, 0.0045], ["C", "2i", 0.2444, 0.76, 0.9375], ["C", "2i", 0.2992, 0.4477, 0.1096], ["C", "2i", 0.3218, 0.3227, 0.3447], ["C", "2i", 0.3741, 0.003, 0.0934], ["C", "2i", 0.375, 0.8577, 0.0596], ["C", "2i", 0.3751, 0.6977, 0.4659], ["C", "2i", 0.3796, 0.6353, 0.5788], ["C", "2i", 0.4521, 0.4385, 0.2022], ["C", "2i", 0.4668, 0.3759, 0.3213], ["C", "2i", 0.4756, 0.2488, 0.5455], ["Br", "2i", 0.0894, 0.3675, 0.6839], ["Br", "2i", 0.2197, 0.9787, 0.5897]], "relaxed_in": "r²SCAN+rVV10", "starting_structure": "a measured one from the Crystallography Open Database"}, "values": {"magnetic_order": "antiferromagnetic", "kind_of_order_is_decided_in_this_method": true, "net_moment_μB_per_formula_unit": 0.0, "site_moments_μB": {"Mn": [4.22, -4.22]}, "list_of_orders": [{"order": "spins opposed in all of the Mn–Mn pairs at 3.76 Å, all at 6.92 Å, none at 8.17 Å and all at 8.29 Å", "energy_meV_per_magnetic_atom": -5.7}, {"order": "spins opposed in all of the Mn–Mn pairs at 3.76 Å, all at 6.92 Å, all at 8.17 Å and none at 8.29 Å", "energy_meV_per_magnetic_atom": -5.7}, {"order": "the ground state's order (spins opposed in all of the Mn–Mn pairs at 3.76 Å, all at 6.92 Å, all at 8.17 Å and all at 8.29 Å)", "energy_meV_per_magnetic_atom": -5.7}, {"order": "spins opposed in all of the Mn–Mn pairs at 3.76 Å, all at 6.92 Å, none at 8.17 Å and none at 8.29 Å", "energy_meV_per_magnetic_atom": -5.7}, {"order": "parallel spins", "energy_meV_per_magnetic_atom": 0}]}, "ground_state": {"method": "r²SCAN+rVV10", "program": "dft", "energy_above_hull_meV_per_atom": 176}, "notes_on_the_results": {"notes": ["By their coarse meshes of k-points, the list's energies can be several meV off.", "Some of its opposed spins lie within one molecule or ion, so they may only be paired there, with no long-range order.", "Spins are opposed in all of the Mn–Mn pairs at 3.71 Å. The spins form alternating (0 1 −1) layers, 3.1 to 4.5 Å apart.", "This is the lowest state found from 16 collinear starts. The list's distances and energies, per Mn, are from rougher runs with fewer k-points, on the structure relaxed from parallel spins. With the two compared states relaxed and with the full k-points, this state lies 6.4 meV per Mn below parallel spins. The list leaves out further states, from −5.6 up."]}}